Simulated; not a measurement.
{"formula": "SmPuSbI2", "space_group": "P3m1", "property": "magnetic ground state among collinear orders", "method": {"name": "r²SCAN+rVV10", "program": "our DFT code", "known_error": "On compounds of Ce, Yb and the actinides in our tests, it told rightly whether a magnet has a net moment or is an antiferromagnet in 29 of 41, and gave moments to 30 of 43 that have no magnetic order."}, "notes": ["The moments are spins alone, and a site's is that within a sphere whose radius is about 0.4 of its atom's shortest bond.", "A label such as I1 counts that element's sites, in the structure's order.", "The values with spin–orbit coupling rest on a further run, with no atom moved and the spins started along c. All the others leave it out. That run, and the one without it on the same k-points, are VASP's in r²SCAN, since our DFT code can't add it with our PAW files that hold 4f electrons in the core. VASP's hold them there too. A small change in an actinide's spin doesn't show that the coupling matters little.", "The polarisation is averaged over about 0.1 eV.", "Sm is calculated as trivalent, with its 4f electrons held in the core, so their moment and levels are left out. Its PAW file is pslibrary's, regenerated with an added f projector that was set by agreement with VASP.", "A partly filled 5f shell has several states in r²SCAN, and a calculation can end in one that is up to 0.1 eV per atom above the lowest, with another gap and another ranking of the magnetic orders. In our tests, r²SCAN's volumes for metals with moments on plutonium ran from 6% too small to 10% too large.", "The moments on plutonium are the spins alone, without the orbital moment, which opposes the spin and is usually as large or larger. The real moments on plutonium, and their order, may be quite different, and in many such metals they vanish. With five 5f electrons plutonium's real moment is about 1 μB at most, and with six it is zero, so a larger spin here doesn't mean a larger real moment.", "DFT can miss strong correlation in the 5f bands of plutonium, so the real states at the Fermi level may be quite different.", "Without a U, r²SCAN+rVV10 can turn an insulating oxide or halide with moments into a metal.", "The ground state's values with spin–orbit coupling are our DFT code's without it, plus the changes that VASP finds in r²SCAN, since our DFT code can't add it with our PAW files that hold 4f electrons in the core.", "r²SCAN+rVV10 can give a metal moments that are too large, or that the real one lacks, and can choose the wrong order."], "caution": "Some of these results are doubtful; see the notes after them.", "values": {"magnetic_order_without_4f_moments": "ferromagnetic", "kind_of_order_is_decided_in_this_method": false, "net_moment_without_4f_moments_μB_per_formula_unit": 5.71, "magnetisation_without_4f_moments_T": 0.37, "site_moments_without_4f_moments_μB": {"Pu": 5.23, "Sb": -0.06, "I1": -0.04}, "spin_polarisation_at_fermi_level_percent_without_4f_moments": 48, "with_spin_orbit": {"sizes_of_spin_moments_without_4f_moments_μB": {"Pu": 5.03}, "net_spin_moment_without_4f_moments_μB_per_formula_unit": 5.54}, "without_it_on_the_same_k_points": {"sizes_of_spin_moments_without_4f_moments_μB": {"Pu": 5.21}, "net_spin_moment_without_4f_moments_μB_per_formula_unit": 5.77}, "list_of_orders": [{"order": "spins opposed in none of the Pu–Pu pairs at 4.38 Å and all at 10.89 Å", "energy_meV_per_magnetic_atom": -0.6}, {"order": "spins opposed in none of the Pu–Pu pairs at 4.38 Å and half at 10.89 Å", "energy_meV_per_magnetic_atom": -0.4}, {"order": "parallel spins", "energy_meV_per_magnetic_atom": 0}, {"order": "spins opposed in 1/3 of the Pu–Pu pairs at 4.38 Å and none at 10.89 Å", "energy_meV_per_magnetic_atom": 61}]}, "structure": {"cell": {"a": 4.383, "c": 10.883}, "sites": [["Sm", "1a", 0, 0, 0], ["Pu", "1b", "1/3", "2/3", 0.3272], ["Sb", "1c", "2/3", "1/3", 0.1604], ["I", "1a", 0, 0, 0.5078], ["I", "1b", "1/3", "2/3", 0.8202]], "relaxed_in": "r²SCAN+rVV10", "starting_structure": "a calculated one from the Open Quantum Materials Database"}, "ground_state": {"method": "r²SCAN+rVV10", "program": "our DFT code", "energy_above_hull_meV_per_atom": 5}, "notes_on_the_results": {"notes": ["By their coarse meshes of k-points, the list's energies can be several meV off.", "The magnetic order is undecided, since the lowest states are too close to rank with confidence. One of them has opposed spins and no net moment, and the values are for another.", "This is the lowest state found from ten collinear starts. The list's distances and energies, per Pu, are from rougher runs with fewer k-points, on the structure relaxed from parallel spins. With the full k-points, and relaxed only where that promised a gain, the best other state lies 0.5 meV per Pu higher. The list leaves out further states, from +83 up.", "Spin–orbit coupling takes the ground state's density of states at the Fermi level from 0.47 to 0.59 per eV per atom."]}}